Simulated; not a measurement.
{"formula": "La4Cu2Au5", "space_group": "P2/m", "property": "orbital make-up of the electronic states", "method": {"name": "r²SCAN, with Löwdin's projections of the states", "program": "our DFT code", "known_error": "In our tests on 61 crystals, our DFT code and VASP agreed within 0.05 eV on a centre and 1 point on a share nine times in ten, but another choice of orbitals often changes a share by 10 to 60% of itself, and typically moves a centre by 0.1 eV, or by 0.3 for an early metal's d and 0.7 for a metal's p."}, "notes": ["Our DFT code projects the states on free atoms' orbitals, made orthogonal by Löwdin's method, and our own script averages over energy, so counts and shares are approximate.", "A shell's centre is the mean energy of the middle 80% of its filled states, over all its element's atoms, and its marks are the means around their 10% and 90% points. Its count includes its share of the bonds, so a formally empty shell has one too.", "Energies are from the Fermi level, and states are counted down to −12 eV, or −17 for La 5d. A shell may have gaps between its marks, so its centre is a mean and needn't be a level. Weight in a distant band can pull a mark far out, and the centre too.", "Densities of states are of both spins, and are converged to about 5%, except beside narrow peaks and in dips. Those at the Fermi level are averaged over about 0.1 eV, so beside a steep edge they take in its tail.", "The rest of the states lies in shells that aren't named, such as most elements' outer s, or in no orbital, as between the atoms. Most metals' empty p shells aren't projected on, so their neighbours' counts and shares take in part of that weight.", "The d shell of La is wide enough to take in part of the neighbours' states, so its weight in the filled states and at the Fermi level can be too high.", "The f shell of La is empty in the free atom, so its count is mixed in from other states, and its weight in the filled states and at the Fermi level depends much on the projection.", "These states are calculated without spin–orbit coupling, which would split Au 5d."], "structure": {"cell": {"a": 7.633, "b": 3.987, "c": 8.757, "beta": 91.06}, "sites": [["La", "2m", 0.2332, 0, 0.3746], ["La", "2m", 0.2779, 0, 0.8641], ["Cu", "2n", 0.4375, 0.5, 0.622], ["Au", "1b", 0, 0.5, 0], ["Au", "2n", 0.0977, 0.5, 0.6398], ["Au", "2n", 0.3747, 0.5, 0.1281]], "relaxed_in": "r²SCAN", "starting_structure": "a calculated one from the Alexandria database"}, "values": {"filled_shells": {"La 5d": {"electrons_per_atom": 2.2, "centre_eV": -2.64, "lower_mark_eV": -5.8, "upper_mark_eV": -0.2}, "La 4f": {"electrons_per_atom": 0.2, "centre_eV": -2.46, "lower_mark_eV": -5.4, "upper_mark_eV": -0.2}, "Cu 3d": {"electrons_per_atom": 9.7, "centre_eV": -2.99, "lower_mark_eV": -4.1, "upper_mark_eV": -2.3}, "Au 5d": {"electrons_per_atom": 9.6, "centre_eV": -5.02, "lower_mark_eV": -5.9, "upper_mark_eV": -3.8}}, "states_at_the_fermi_level_per_eV_per_atom": 0.71, "mean_states_per_eV_per_atom_in_ranges_from_the_fermi_level": {"−1.5 to 0 eV": 0.41, "−0.3 to 0 eV": 0.67, "0 to 0.3 eV": 0.69, "0 to 1.5 eV": 0.94}, "shares_at_the_fermi_level_percent": {"La 5d": 58, "La 4f": 7, "Au 5d": 4, "Cu 3d": 2, "the rest": 29}, "states_at_the_fermi_level_per_eV_per_atom_of_its_element": {"La 5d": 1.15, "La 4f": 0.13, "Cu 3d": 0.088, "Au 5d": 0.062}}, "ground_state": {"method": "r²SCAN", "program": "our DFT code", "energy_above_hull_meV_per_atom": 49, "magnetic_order": "none"}, "notes_on_the_results": {"notes": ["Within 1.5 eV of the Fermi level the density of states, per eV and atom and averaged over about 0.1 eV, is highest (1.34) at +1.00 eV. Within 1.5 eV of the Fermi level it is lowest (0.20) at −1.45 eV."]}, "run_times": {"this_property": ["Our DFT code, r²SCAN single point with density of states (11 atoms, 180 k-points, 1,224-point k-mesh for the density of states): 1.7 min on 16 vCPUs (Intel Xeon)."]}}